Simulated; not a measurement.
{"material": "amorphous Ti₅₁Nb₃₂Ta₁₇ oxide", "nominal_atomic_percent": {"Nb": 9.86, "O": 69.18, "Ta": 5.24, "Ti": 15.72}, "how_its_cells_were_made": "The learned potential PET-MAD-S 1.6 cooled 6 melts of about 101 atoms (starting temperature 3200 to 3700 K) at 71 to 81 K/ps, with its pressure corrected to DFT's, to 45% of their starting temperature, and then to 300 K in a few ps. VASP, in r²SCAN+rVV10 without spin, then relaxed each glass's atoms and volume at 0 K. Springs kept the hot anions from pairing. So fast a quench leaves more disorder than a real glass has, and the composition may really crystallise or unmix.", "cell": "Number 4 of 6. One cell's values scatter about the glass's.", "atoms_in_the_cell": {"Nb": 9, "O": 67, "Ta": 5, "Ti": 16}, "structure": {"method": "A learned potential's quench, last relaxed in r²SCAN+rVV10 by our DFT code.", "cubic_cell_side_angstrom": 10.73, "positions_angstrom": {"Nb": [[4.52, 8.76, 3.36], [6.45, 6.35, 8.46], [8.29, 1.0, 6.14], [0.27, 8.7, 3.56], [2.75, 6.21, 2.21], [7.3, 8.01, 5.8], [6.32, 0.4, 8.76], [3.36, 2.84, 1.71], [8.03, 8.84, 0.21]], "O": [[0.13, 9.52, 7.2], [1.83, 2.85, 0.32], [2.0, 0.21, 0.2], [1.05, 4.78, 8.8], [10.03, 0.85, 10.72], [3.69, 8.67, 10.41], [4.52, 2.97, 0.34], [6.04, 9.26, 2.52], [3.24, 9.42, 2.25], [8.0, 5.6, 9.44], [6.16, 0.58, 6.64], [7.68, 2.7, 6.7], [3.15, 0.79, 6.4], [2.27, 7.17, 8.0], [6.01, 4.48, 7.87], [8.2, 9.68, 6.33], [10.73, 4.08, 4.63], [1.1, 0.47, 5.03], [8.15, 0.69, 8.36], [2.2, 1.4, 2.53], [9.54, 9.7, 4.0], [8.22, 4.74, 4.8], [9.14, 9.13, 9.52], [6.68, 10.23, 10.3], [4.02, 10.46, 4.36], [9.22, 7.32, 6.13], [7.08, 0.49, 4.25], [0.97, 1.39, 8.79], [0.59, 10.04, 2.05], [7.68, 7.96, 4.0], [3.66, 4.55, 2.43], [6.57, 7.62, 10.58], [1.09, 8.32, 10.23], [6.58, 6.26, 6.37], [9.17, 4.75, 2.25], [10.36, 6.94, 8.48], [1.45, 2.87, 6.96], [4.59, 7.19, 1.86], [9.39, 4.89, 7.08], [10.64, 5.77, 10.69], [5.93, 2.11, 9.19], [4.83, 7.25, 8.63], [3.21, 5.3, 5.98], [3.36, 7.12, 4.02], [5.37, 5.39, 10.16], [0.88, 5.99, 5.88], [9.07, 7.58, 1.25], [9.68, 3.18, 9.35], [2.25, 10.04, 8.27], [2.77, 6.25, 0.24], [1.27, 7.66, 2.06], [1.38, 8.44, 4.99], [5.66, 8.89, 5.26], [8.31, 10.12, 1.62], [10.06, 1.13, 7.02], [4.7, 1.88, 2.74], [10.39, 2.23, 2.34], [9.13, 1.84, 4.73], [7.57, 2.77, 2.72], [2.69, 2.94, 4.51], [5.8, 3.38, 4.93], [7.49, 7.9, 7.95], [1.19, 5.2, 2.42], [3.41, 3.45, 8.73], [3.59, 8.58, 6.49], [10.18, 6.93, 3.69], [4.85, 9.97, 8.16]], "Ta": [[10.23, 6.12, 1.81], [2.5, 7.07, 5.98], [1.24, 0.43, 7.05], [9.7, 5.05, 8.9], [1.7, 4.06, 5.62]], "Ti": [[5.04, 3.72, 9.4], [9.71, 5.66, 5.36], [4.77, 7.12, 0.03], [3.41, 8.75, 8.52], [6.88, 4.21, 6.06], [2.04, 9.31, 0.79], [7.76, 9.77, 3.28], [9.54, 8.44, 7.73], [1.31, 6.7, 9.6], [1.71, 3.13, 9.17], [9.33, 3.15, 3.39], [9.77, 1.41, 9.06], [4.65, 10.32, 6.23], [0.62, 1.03, 1.28], [6.25, 2.11, 3.65], [2.63, 1.07, 4.34]]}}, "density": {"method": "The volume that VASP's r²SCAN+rVV10 gave after the learned potential's quench.", "known_error": "It was 4% from the measured density (root mean square) in 45 oxide glasses and dense films.", "g_per_cm3": 4.81}, "thermal_conductivity": {"method": "Calculated by the harmonic theory of Allen and Feldman, in r²SCAN+rVV10 without spin, by our plane-wave PAW DFT code. That relaxed the cell's atoms again at its volume, to 0.003 eV/Å, and found its force constants by perturbation theory, at 500 eV and Γ. They were interpolated to 4×4×4 wavevectors, with the long-ranged forces of the Born charges. A mode's diffusivity sums its couplings to the others by the heat flux, and we gave that sum's delta function a Gaussian's standard deviation of 1.2 meV, which is four spacings of the lower half of the modes. The modes have Bose–Einstein statistics, and the structure is frozen at every temperature. Anharmonicity, the long free paths of sound waves, any electrons' heat and a film's interfaces are left out.", "known_error": "It usually reads low, and it failed its check on films. For about 55 bulk oxide glasses at room temperature, it gave a median 0.8 of the measured value, and 0.65 to 1.1 for eight in ten. About a quarter of those were measured as diffusivities, which we multiplied by our own heat capacities. For 19 oxide and nitride films the median was 0.8 too, but that range was 0.5 to 1.6, and it predicted the changes between one laboratory's films no better than assuming none. In–Zn and In–Ga–Zn oxides read 0.45 to 0.75, and no oxide of Hf or Zr could be checked. Other temperatures are nearly unchecked, and the cold values can be much lower still, as Si₃N₄'s was at 100 K.", "at_300_k_w_per_m_k": 0.964, "along_x_y_and_z_at_300_k_w_per_m_k": [0.986, 0.958, 0.948], "by_temperature_w_per_m_k": {"100 K": 0.449, "150 K": 0.643, "200 K": 0.785, "250 K": 0.888, "300 K": 0.964, "400 K": 1.06, "500 K": 1.12, "600 K": 1.15}}, "dielectric_response": {"method": "Perturbation theory in r²SCAN+rVV10 by our DFT code, on a shifted 2×2×2 mesh, with the ions' part from the harmonic modes at Γ. One soft mode can dominate that part in a cell.", "known_error": "These weren't themselves checked against measurements. In 356 oxide cells both constants were a median 2% above those of a method in VASP, whose static constant erred by about 25% against measured oxides. That one was 1.6 to 1.8 times too high for five of nine films with much La or Zr, and only 0.4 to 0.6 of the four highest measured constants, those of Nb₂O₅, SrTa₂O₆, LaLuO₃ and a bismuth borate.", "electronic_dielectric_constant": 5.08, "static_dielectric_constant": 30.7, "mean_born_charges_e": {"Nb": 6.39, "O": -2.65, "Ta": 6.44, "Ti": 5.47}}, "run_times": ["r²SCAN+rVV10 relaxation, perturbation theory with a field and Allen–Feldman sums in our DFT code (97 atoms): 427 s on 16 vCPUs (AMD EPYC)."]}